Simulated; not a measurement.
{"formula": "BaV(PO4)2", "space_group": "P-1", "property": "band gap and magnetic moments under pressure", "method": {"name": "r²SCAN+U (U = 1 eV on V), from cells of slightly less and more volume with the shape and atoms relaxed, at 0 K", "program": "dft", "known_error": "In our tests of r²SCAN on nine mostly stiff crystals without moments, the gap's dE/d ln V was on average 1.0 eV from the measured one and its dE/dP 7 meV per GPa, though a soft crystal's error per GPa can be many times that, and those tests say nothing of a magnet's slopes."}, "notes": ["The remaining notes are on the crystal's structure and ground state.", "r²SCAN+U can choose the wrong magnetic order, or give one to a crystal that really has none.", "A U can give moments to a compound with one d electron that really has none, as it does the metal SrVO₃, and VO₂, whose ions really pair.", "With a U, an order of the d orbitals can distort a crystal far more than it really does."], "caution": "The crystal's structure or ground state is in some doubt; see the notes after the results.", "structure": {"cell": {"a": 4.873, "b": 4.88, "c": 7.641, "alpha": 88.59, "beta": 88.84, "gamma": 60.8}, "sites": [["Ba", "1a", 0, 0, 0], ["V", "1b", 0, 0, 0.5], ["P", "2i", 0.338, 0.3425, 0.2828], ["O", "2i", 0.076, 0.6697, 0.3374], ["O", "2i", 0.2672, 0.0876, 0.3641], ["O", "2i", 0.3368, 0.3238, 0.0853], ["O", "2i", 0.3401, 0.7173, 0.6549]], "relaxed_in": "r²SCAN+U (U = 1 eV on V)", "starting_structure": "a calculated one from the Alexandria database"}, "values": {"gap_slope_with_pressure_meV_per_GPa": null, "gap_slope_with_log_volume_eV": null, "least_direct_gap_slope_with_log_volume_eV": null, "log_moment_slope_with_log_volume": null, "hydrostatic_bulk_modulus_GPa": null}, "ground_state": {"method": "r²SCAN+U", "program": "dft", "energy_above_hull_meV_per_atom": 15, "band_gap_eV": 1.06, "magnetic_order": "ferromagnetic", "kind_of_order_is_decided_in_this_method": false}, "notes_on_the_results": {"notes": ["Under pressure the stress doesn't follow the strain smoothly, as happens near a transition, so the numbers that follow may be far off, and don't count as results. With 2% less and more volume (steps of 0.02 in ln V), and the shape and atoms relaxed, in the same magnetic order, the pressure changes by +0.92 and −0.46 GPa, which is a bulk modulus of 34.6 GPa. Each 1% of volume changes a by 0.20%, b by 0.26% and c by 0.41%, and the angles too. The r²SCAN+U gap changes by 0 meV when squeezed and by +40 meV when stretched. Those make no single slope. The squeezed side alone gives a dE/d ln V of 0.01 eV and the stretched side 2.00, and neither counts as a result. The least direct gap changes by −1 meV when squeezed and by +38 meV when stretched. Those make no single slope. The squeezed side alone gives a dE/d ln V of 0.03 eV and the stretched side 1.90, and neither counts as a result. The integral of the spin density's size, which is 0.10 μB per atom, changes by −1.47% when squeezed and by +1.37% when stretched, so d ln m/d ln V is 0.71. The net moment doesn't change.", "The remaining notes are on the crystal's structure and ground state.", "The crystal's relaxation began in space group P-3 with 12 atoms in the primitive cell, and didn't keep that symmetry.", "The crystal lies 15 meV per atom above another structure of this formula, one from OQMD in space group C2/m.", "The magnetic order is undecided, since the lowest states are too close to rank with confidence."]}, "run_times": {"this_property": ["r²SCAN+U relaxation in a fixed cell, 11 runs (12 atoms, 256 k-points, spin-polarised): from 37 s (1 step) to 2.2 min (7 steps) on 16 vCPUs, summing to 16 min.", "r²SCAN+U single point with band energies, 3 runs (12 atoms, 256 k-points, bands at 86 k-points, spin-polarised): 18 to 40 s each on 16 vCPUs, summing to 97 s.", "Together these used 4.6 vCPU-hours."]}}